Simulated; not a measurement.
{"formula": "RaEuSi4N7", "space_group": "P6_3mc", "property": "orbital make-up of the electronic states", "method": {"name": "r²SCAN, with Löwdin's projections of the states", "program": "our DFT code", "known_error": "In our tests on 61 crystals, our DFT code and VASP agreed within 0.05 eV on a centre and 1 point on a share nine times in ten, but another choice of orbitals often changes a share by 10 to 60% of itself, and typically moves a centre by 0.1 eV, or by 0.3 for an early metal's d and 0.7 for a metal's p."}, "notes": ["Our DFT code projects the states on free atoms' orbitals, made orthogonal by Löwdin's method, and our own script averages over energy, so counts and shares are approximate.", "A shell's centre is the mean energy of the middle 80% of its filled states, over all its element's atoms, and its marks are the means around their 10% and 90% points. Its count includes its share of the bonds, so a formally empty shell has one too.", "What a shell has below the lowest energy that is counted, as in the 2s bands of N, O and F, is left out, so its count can be short.", "Energies are from the valence-band top, and states are counted down to −12 eV. A shell may have gaps between its marks, so its centre is a mean and needn't be a level. Weight in a distant band can pull a mark far out, and the centre too.", "The shares of the highest filled and the lowest empty state are means over any states that are degenerate with them. Those within 0.3 eV can differ, since a flatter band nearby can outweigh that state.", "The rest of the states lies in shells that aren't named, such as most elements' outer s, or in no orbital, as between the atoms. Most metals' empty p shells aren't projected on, so their neighbours' counts and shares take in part of that weight.", "The empty d shell of Ra is projected on for the shares, and not for the counts.", "The d shells of Ra and Eu are wide enough to take in part of the neighbours' states, so their weight in the filled states can be too high.", "These states are calculated without spin–orbit coupling, which would split Eu 4f.", "The remaining notes are on the crystal's structure and ground state.", "Nearly all the compounds of Ra from which the hull is built are copies of like elements' compounds, so a missing competing phase is likelier than usual.", "r²SCAN puts Eu's filled 4f levels too high, which narrows the gap of a compound of divalent Eu or closes it, and its volume can be 5% too small. It also binds trivalent Eu too weakly, by about 0.6 eV for each Eu atom beyond its usual error, in our test against measurement.", "Beside the open 4f shell of trivalent Ce, Eu or Yb, the gap in r²SCAN usually opens at the 4f levels, and was 4 to 8 times too narrow in our tests on five oxides.", "r²SCAN can choose the wrong magnetic order, or give one to a crystal that really has none."], "caution": "The crystal's structure or ground state is in some doubt; see the notes after the results.", "structure": {"cell": {"a": 6.126, "c": 9.999}, "sites": [["Ra", "2b", "1/3", "2/3", 0], ["Eu", "2b", "1/3", "2/3", 0.3736], ["Si", "2a", 0, 0, 0.454], ["Si", "6c", 0.1747, 0.8253, 0.6838], ["N", "2a", 0, 0, 0.2637], ["N", "6c", 0.1505, 0.8495, 0.5144], ["N", "6c", 0.4856, 0.5144, 0.7343]], "relaxed_in": "r²SCAN", "starting_structure": "a guess, made by putting other elements into another crystal's structure, with its cell estimated from like compounds, by learned potentials and a fit to DFT's volumes"}, "values": {"filled_shells": {"Eu 5d": {"electrons_per_atom": 1.4, "centre_eV": -3.23, "lower_mark_eV": -7.6, "upper_mark_eV": -0.9}, "Eu 4f": {"electrons_per_atom": 6.2, "centre_eV": -1.1, "lower_mark_eV": -1.9, "upper_mark_eV": -0.4}, "Si 3p": {"electrons_per_atom": 1.2, "centre_eV": -4.85, "lower_mark_eV": -7.5, "upper_mark_eV": -2.5}, "N 2p": {"electrons_per_atom": 4.5, "centre_eV": -3.17, "lower_mark_eV": -6.9, "upper_mark_eV": -0.8}}, "shares_within_0.3_eV_of_the_valence_band_top_percent": {"N 2p": 68, "Eu 4f": 24, "Ra 6d": 2, "Eu 5d": 1, "Si 3p": 1, "the rest": 3}, "shares_within_0.3_eV_of_the_conduction_band_bottom_percent": {"Eu 4f": 81, "N 2p": 15, "Si 3p": 1, "the rest": 2}, "shares_of_the_highest_filled_state_percent": {"N 2p": 88, "Eu 4f": 5, "Eu 5d": 1, "Ra 6d": 1, "Si 3p": 1, "the rest": 3}, "shares_of_the_lowest_empty_state_percent": {"Eu 4f": 94, "N 2p": 2, "Si 3p": 1, "the rest": 2}, "other_spins_edge_below_the_valence_band_top_eV": 0.16, "other_spins_edge_above_the_conduction_band_bottom_eV": 2.88, "top_and_bottom_have_opposite_spins": false}, "ground_state": {"method": "r²SCAN", "program": "our DFT code", "energy_above_hull_meV_per_atom": 57, "magnetic_order": "ferromagnetic"}, "notes_on_the_results": {"notes": ["The remaining notes are on the crystal's structure and ground state.", "Its Eu has a moment of about 6 μB, which marks it as trivalent, or nearly so. The real trivalent ion has no moment in its ground state, since its orbital moment, which is left out here, cancels its spin. r²SCAN also puts its one empty majority-spin 4f level at or just above the Fermi level, which closes any real gap or makes it far too narrow.", "A distortion to a lower symmetry strains the crystal by up to 0.4% and shifts atoms by up to 0.02 Å, which is averaged out in the structure that is given."]}, "run_times": {"this_property": ["Our DFT code, r²SCAN single point with density of states, 2 runs (26 atoms, 108 k-points, 726-point k-mesh for the density of states, spin-polarised): 6.6 to 6.7 min each on 16 vCPUs (Intel Xeon).", "Of these, the runs added for the analysis of the shells (methods run: r²SCAN) used 1.8 vCPU-hours.", "Of these, the runs added for the analysis of the band edges (methods run: r²SCAN) used 1.8 vCPU-hours.", "A calculation may also rest on runs that weren't added for it."]}}